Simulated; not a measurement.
{"formula": "Y3Ag4Al4", "space_group": "Immm", "property": "plasma frequency and Fermi velocity", "method": {"name": "r²SCAN", "program": "The DFT code and BoltzTraP2 26.3.1", "known_error": "In our tests on 28 metals, its plasma frequencies missed the measured ones by 13% in the median and were mostly too high, most of all in the magnets Fe and FeSn, at 1.7 and 2.6 times the measured."}, "notes": ["BoltzTraP2 interpolated the bands from 1208 irreducible k-points. The sums over the Fermi surface are at 300 K, without spin–orbit coupling. The plasma frequency is Drude's, unscreened. All electrons are taken to have one mean free path λ, which isn't calculated. Correlations that make electrons heavier are left out."], "values": {"plasma_frequency_eV": 3.95, "rms_fermi_velocity_1e5_m_per_s": 5.07, "resistivity_times_mean_free_path_1e-16_ohm_m2": 17.6, "lowest_plasma_frequency_eV": 2.49, "highest_plasma_frequency_eV": 5.29, "resistivity_times_mean_free_path_along_best_axis_1e-16_ohm_m2": 10.6, "resistivity_times_mean_free_path_along_worst_axis_1e-16_ohm_m2": 42.5}, "structure": {"cell": {"a": 3.576, "b": 4.576, "c": 27.833}, "sites": [["Y", "2a", 0, 0, 0], ["Y", "4j", 0.5, 0, 0.3564], ["Ag", "4i", 0, 0, 0.2604], ["Ag", "4j", 0.5, 0, 0.0942], ["Al", "4i", 0, 0, 0.4524], ["Al", "4j", 0.5, 0, 0.1884]], "relaxed_in": "r²SCAN", "starting_structure": "a calculated one from the Alexandria database"}, "ground_state": {"method": "r²SCAN", "program": "dft", "energy_above_hull_meV_per_atom": 57, "magnetic_order": "none"}, "notes_on_the_results": {"notes": ["The plasma frequency is 5.29 eV along a, 3.56 along b and 2.49 along c, with a root mean square of 3.95. On their own k-mesh, these sums have 0.48 states per eV and atom at the Fermi level.", "The resistivity times λ is 10.6 × 10⁻¹⁶ Ω m² along a, 18.8 along b and 42.5 along c, with a harmonic mean of 17.6."]}, "run_times": {"this_property": ["r²SCAN single point with band energies, 8 runs (11 atoms, 240 k-points): from 9 s (bands at 70 k-points) to 30 s (bands at 604 k-points) on 16 vCPUs (AMD EPYC), summing to 2.6 min.", "BoltzTraP2, band interpolation and Boltzmann transport, 4 runs (11 atoms, 10 bands): from 5 s (174 irreducible k-points) to 12 s (1,208 irreducible k-points) on 4 vCPUs (AMD EPYC), summing to 31 s.", "Together these used 43 vCPU-minutes."]}}